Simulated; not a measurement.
{"formula": "NH4AgCl3", "space_group": "P-4m2", "property": "electric field gradients and quadrupole couplings", "method": {"name": "r²SCAN", "program": "dft", "known_error": "In our tests on 74 crystals, 83 quadrupole couplings of various elements lay typically 10% from the measured ones, and within 25% four times in five, though small ones can be far off."}, "notes": ["The gradients are for atoms at rest. Vzz is the tensor's principal value of largest size. A coupling is the size of eQVzz/h, for the isotope's tabulated quadrupole moment Q (Stone, IAEA, INDC(NDS)-0833, 2021). A site's number counts its element's sites in the structure's order.", "Our tests had no ²H, and no ¹⁴N in a molecule. Where water or a CH₃, NH₃ or NH₄ group turns, a measured coupling is an average, and can be far smaller."], "caution": "Some of these results are doubtful; see the notes after them.", "values": {"sites": {"Ag": {"Vzz_1e21_V_per_m2": null}, "N": {"Vzz_1e21_V_per_m2": 0.04, "asymmetry": 0.0, "isotope": "14N", "quadrupole_coupling_size_MHz": 0.02, "highest_NQR_line_MHz": 0.015}, "H": {"Vzz_1e21_V_per_m2": 3.04, "asymmetry": 0.0, "isotope": "2H", "quadrupole_coupling_size_MHz": 0.21, "highest_NQR_line_MHz": 0.158}, "Cl1": {"Vzz_1e21_V_per_m2": 22.6, "asymmetry": 0.0, "Vzz_axis": "along c (towards a neighbouring Ag)", "isotope": "35Cl", "quadrupole_coupling_size_MHz": 44.6, "highest_NQR_line_MHz": 22.3}, "Cl2": {"Vzz_1e21_V_per_m2": 19.7, "asymmetry": 0.01, "Vzz_axis": "at right angles to c (towards a neighbouring Ag)", "isotope": "35Cl", "quadrupole_coupling_size_MHz": 38.8, "highest_NQR_line_MHz": 19.4}}}, "structure": {"cell": {"a": 5.096, "c": 5.021}, "sites": [["Ag", "1a", 0, 0, 0], ["N", "1c", 0.5, 0.5, 0.5], ["H", "4k", 0.3359, 0.5, 0.3815], ["Cl", "1d", 0, 0, 0.5], ["Cl", "2g", 0, 0.5, 0.0193]], "relaxed_in": "r²SCAN", "starting_structure": "a calculated one from the Alexandria database"}, "ground_state": {"method": "r²SCAN", "program": "dft", "energy_above_hull_meV_per_atom": 0, "magnetic_order": "none"}, "notes_on_the_results": {"notes": ["In 10²¹ V/m², Vzz comes out as +0.23 (asymmetry 0.00) at Ag. That isn't given as a value, since it changes much with the k-points.", "By Löwdin's projections, Cl1's p orbital along the axis of Vzz holds 1.63 electrons, and the two across it 1.97 each on average; Cl2's p orbital along the axis of Vzz holds 1.66 electrons, and the two across it 1.95 each on average. These counts move charge from anions to cations, so they compare only between sites with like neighbours, and to about 0.03 electron. In our tests such counts followed large changes of a gradient, but not always those of about 10%.", "At N and H, a coarser mesh of k-points may change the gradient by up to a quarter, or by 0.04 × 10²¹ V/m² where it is small.", "The remaining notes are on the crystal's structure and ground state.", "In our runs, under 1% of the halogen-rich crystals that began from a measured structure were metals without moments. So the real crystal may distort, split its valences or take moments, and have a gap, though HSE06 seldom opened one in such a metal's own structure."]}, "run_times": {"this_property": ["r²SCAN single point with electric field gradients (9 atoms, 3,042 k-points): 10 s on 16 vCPUs (AMD EPYC).", "r²SCAN single point with electric field gradients (9 atoms, 1,458 k-points): 47 s on 4 vCPUs (Intel Xeon).", "r²SCAN single point (9 atoms, 686 k-points): 29 s on 4 vCPUs (Intel Xeon).", "Together these used 7.7 vCPU-minutes."]}}